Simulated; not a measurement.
{"formula": "BaCd2(AsO4)2", "space_group": "R-3", "property": "Bader charges", "method": {"name": "r²SCAN, with Bader's analysis of the density", "program": "our DFT code", "known_error": "In our tests on over 100 crystals, our DFT code's and VASP's mean charges of an element differed by 0.01 e in the median, and by about 0.3 e at most, in perchlorates, where our DFT code's match a calculation with all the electrons."}, "notes": ["A Bader charge is not an oxidation state: in a salt it's usually smaller, and in an alloy it also counts how the atoms share the space.", "Our own script averages the atoms' charges, and gives any maximum of the density on a bond between two like atoms of a non-metal or metalloid to those atoms.", "The remaining notes are on the crystal's structure and ground state.", "The gap in r²SCAN is typically 20 to 30% too narrow, by our tests."], "values": {"mean_charges_e": {"Ba": 1.69, "Cd": 1.38, "As": 2.77, "O": -1.25}, "mean_basin_volumes_Å3": {"Ba": 24.2, "Cd": 14.0, "As": 7.8, "O": 14.4}}, "structure": {"cell": {"a": 5.321, "c": 22.345}, "sites": [["Ba", "3a", 0, 0, 0], ["Cd", "6c", 0, 0, 0.1824], ["As", "6c", 0, 0, 0.4162], ["O", "6c", 0, 0, 0.342], ["O", "18f", 0.0098, 0.3874, 0.2252]], "relaxed_in": "r²SCAN", "starting_structure": "a calculated one, made by putting other elements into a structure from the Materials Project or the Crystallography Open Database and relaxing it with the learned potential PET-OMat"}, "ground_state": {"method": "r²SCAN", "program": "our DFT code", "energy_above_hull_meV_per_atom": 6, "magnetic_order": "none"}, "run_times": {"this_property": ["Our DFT code, r²SCAN single point with Bader charges (13 atoms, 196 k-points): 28 s on 4 vCPUs (Intel Xeon)."]}}